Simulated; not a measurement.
{"formula": "Zr3Fe5Co3Al", "space_group": "R3m", "property": "orbital make-up of the electronic states", "method": {"name": "r²SCAN, with Löwdin's projections of the states", "program": "our DFT code", "known_error": "In our tests on 61 crystals, our DFT code and VASP agreed within 0.05 eV on a centre and 1 point on a share nine times in ten, but another choice of orbitals often changes a share by 10 to 60% of itself, and typically moves a centre by 0.1 eV, or by 0.3 for an early metal's d and 0.7 for a metal's p."}, "notes": ["Our DFT code projects the states on free atoms' orbitals, made orthogonal by Löwdin's method, and our own script averages over energy, so counts and shares are approximate.", "A shell's centre is the mean energy of the middle 80% of its filled states, over all its element's atoms, and its marks are the means around their 10% and 90% points. Its count includes its share of the bonds, so a formally empty shell has one too.", "Energies are from the Fermi level, and states are counted down to −12 eV, or −17 for Zr 4d and Al 3p. A shell may have gaps between its marks, so its centre is a mean and needn't be a level. Weight in a distant band can pull a mark far out, and the centre too.", "Densities of states are of both spins, and are converged to about 5%, except beside narrow peaks and in dips. Those at the Fermi level are averaged over about 0.1 eV, so beside a steep edge they take in its tail.", "The rest of the states lies in shells that aren't named, such as most elements' outer s, or in no orbital, as between the atoms. Most metals' empty p shells aren't projected on, so their neighbours' counts and shares take in part of that weight.", "The remaining notes are on the crystal's structure and ground state.", "r²SCAN puts the magnetic metals Cr, Fe and Co too low in energy beside many of their compounds, so one that has been made can seem unstable, most of all where that element is among its competing phases.", "r²SCAN can give a metal moments that are too large, or that the real one lacks, and can choose the wrong order."], "structure": {"cell": {"a": 4.929, "c": 23.99}, "sites": [["Zr", "3a", 0, 0, 0], ["Zr", "3a", 0, 0, 0.125], ["Zr", "3a", 0, 0, 0.5052], ["Fe", "3a", 0, 0, 0.3154], ["Fe", "3a", 0, 0, 0.8126], ["Fe", "9b", 0.1666, 0.8334, 0.8983], ["Co", "9b", 0.168, 0.832, 0.3964], ["Al", "3a", 0, 0, 0.628]], "relaxed_in": "r²SCAN", "starting_structure": "a calculated one, made by putting other elements into a structure from the Materials Project or the Crystallography Open Database and relaxing it with the learned potential PET-OMat"}, "values": {"filled_shells": {"Zr 4d": {"electrons_per_atom": 3.2, "centre_eV": -2.43, "lower_mark_eV": -4.7, "upper_mark_eV": -0.6}, "Fe 3d": {"electrons_per_atom": 6.8, "centre_eV": -2.49, "lower_mark_eV": -4.3, "upper_mark_eV": -0.9}, "Co 3d": {"electrons_per_atom": 7.8, "centre_eV": -2.48, "lower_mark_eV": -4.2, "upper_mark_eV": -0.9}, "Al 3p": {"electrons_per_atom": 2.6, "centre_eV": -3.32, "lower_mark_eV": -5.8, "upper_mark_eV": -0.8}}, "states_at_the_fermi_level_per_eV_per_atom": 0.68, "mean_states_per_eV_per_atom_in_ranges_from_the_fermi_level": {"−1.5 to 0 eV": 1.03, "−0.3 to 0 eV": 0.85, "0 to 0.3 eV": 0.5, "0 to 1.5 eV": 0.88}, "shares_at_the_fermi_level_percent": {"Fe 3d": 34, "Co 3d": 27, "Zr 4d": 20, "Al 3p": 5, "the rest": 14}, "states_at_the_fermi_level_per_eV_per_atom_of_its_element": {"Zr 4d": 0.55, "Fe 3d": 0.56, "Co 3d": 0.75, "Al 3p": 0.39}}, "ground_state": {"method": "r²SCAN", "program": "our DFT code", "energy_above_hull_meV_per_atom": 84, "magnetic_order": "ferrimagnetic"}, "notes_on_the_results": {"notes": ["Within 1.5 eV of the Fermi level the density of states, per eV and atom and averaged over about 0.1 eV, is highest (1.56) at −1.20 eV. Within 1.5 eV of the Fermi level it is lowest (0.45) at +0.20 eV."]}, "run_times": {"this_property": ["Our DFT code, r²SCAN single point with density of states (12 atoms, 9×9×9 k-mesh, 16×16×16 k-mesh for the density of states, spin-polarised): 3.3 min on 16 vCPUs (AMD EPYC)."]}}